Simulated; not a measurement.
{"formula": "Ba4Sr15La", "space_group": "P4/mmm", "property": "Bader charges", "method": {"name": "r²SCAN, with Bader's analysis of the density", "program": "our DFT code", "known_error": "In our tests on over 100 crystals, our DFT code's and VASP's mean charges of an element differed by 0.01 e in the median, and by about 0.3 e at most, in perchlorates, where our DFT code's match a calculation with all the electrons."}, "notes": ["Sites are numbered by element in the order of the structure's list, and are given only where an element's atoms differ by 0.05 e or more.", "A range is over the atoms of one site, which the magnetic order or its distortion makes unlike.", "A Bader charge is not an oxidation state: in a salt it's usually smaller, and in an alloy it also counts how the atoms share the space.", "Our own script averages the atoms' charges, and gives any maximum of the density on a bond between two like atoms of a non-metal or metalloid to those atoms.", "Electrons between the atoms, as in an electride, count as an atom's unless the density has a maximum there.", "The remaining notes are on the crystal's structure and ground state.", "r²SCAN can give a metal moments that are too large, or that the real one lacks, and can choose the wrong order."], "caution": "The crystal's structure or ground state is in some doubt; see the notes after the results.", "values": {"mean_charges_e": {"Ba": 0.39, "Sr": 0.08, "La": -2.74}, "charges_of_unlike_sites_e": {"Ba1": 0.48, "Ba2": {"from": 0.26, "to": 0.33}, "Sr1": 0.71, "Sr2": -0.15, "Sr3": -0.06, "Sr4": 0.02, "Sr5": 0.44, "Sr6": -0.23, "La": {"from": -2.81, "to": -2.67}}, "mean_basin_volumes_Å3": {"Ba": 53.2, "Sr": 54.9, "La": 110.1}}, "structure": {"cell": {"a": 6.663, "c": 25.82}, "sites": [["Ba", "2g", 0, 0, 0.1887], ["Ba", "2g", 0, 0, 0.3976], ["Sr", "1c", 0.5, 0.5, 0], ["Sr", "2e", 0, 0.5, 0.5], ["Sr", "2h", 0.5, 0.5, 0.192], ["Sr", "2h", 0.5, 0.5, 0.3977], ["Sr", "4i", 0, 0.5, 0.0894], ["Sr", "4i", 0, 0.5, 0.2952], ["La", "1a", 0, 0, 0]], "relaxed_in": "r²SCAN", "starting_structure": "a calculated one from the Alexandria database"}, "ground_state": {"method": "r²SCAN", "program": "our DFT code", "energy_above_hull_meV_per_atom": 25, "magnetic_order": "ferrimagnetic", "kind_of_order_is_decided_in_this_method": false}, "notes_on_the_results": {"notes": ["The remaining notes are on the crystal's structure and ground state.", "The crystal's relaxation moved far from the starting structure.", "The magnetic order is undecided, since the runs disagree on how the lowest states rank.", "In its magnetic order, a distortion shifts atoms by up to 0.08 Å, which is averaged out in the structure that is given."]}, "run_times": {"this_property": ["Our DFT code, r²SCAN single point with Bader charges, 2 runs (40 atoms, 50 k-points, spin-polarised): 23 min each on 32 vCPUs.", "Our DFT code, r²SCAN single point with Bader charges, with its SCF unconverged (40 atoms, 50 k-points, spin-polarised): 15 min on 16 vCPUs (AMD EPYC).", "Together these used 28 vCPU-hours."]}}